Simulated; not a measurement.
{"material": "amorphous Si₉₀Al₁₀ oxynitride with 35% N", "family": "silicate, aluminate and oxynitride glasses", "design": {"Al": 10, "Mg": 0, "Sr": 0, "La": 0, "Y": 0, "Sc": 0, "Ta": 0, "Ti": 0, "nitrogen": 35}, "nominal_atomic_percent": {"Si": 33.84, "Al": 3.76, "O": 40.56, "N": 21.84}, "method": "A learned potential (a NEP fitted to r²SCAN) cooled 16 melts of about 399 atoms from 4205 K at 7 K/ps in LAMMPS. Anions were kept from pairing in the melts, and any percentage of N in the name is of the anions. The densities and neighbours are the potential's, at 300 K, over the 16 that stayed amorphous. The mean coordination counts the anions around a cation, which lie within 2.4 Å of Al and 2.1 Å of Si, or 0.1 Å more for nitrogen. The neighbours are counted in the same way. The rest are means over small cells, which the potential quenched faster. r²SCAN in the DFT code relaxed the atoms without spin, in a cell whose volume the potential had set, and HSE06 was run on the result. A gap lies between a cell's highest filled and lowest empty levels at Γ, so tail and defect states count. The formation energy is from the elements' crystals and O₂ and N₂ molecules, with no correction. The quench is many orders of magnitude faster than any real melt's, and the glass has no hydrogen or pores, so a deposited film may be denser or lighter. This composition may crystallise, unmix or lose nitrogen when it is really melted.", "check_against_measurements": {"summary": "This method's density was compared with 56 measurements on bulk silicate, aluminate and oxynitride glasses, of which 23 were new after the potential's last refit. It was 4% low on average and 11% low at worst, in the only glass with Ta, and a change between two glasses was off by 3.7% (root mean square). Only one glass had Ti, and every one with nitrogen also had Mg, Sr, Sc, Y or La. The number density is the same quantity over the known mean mass, so it has the same errors. No deposited film was compared, and nor was any gap, formation energy or coordination number.", "properties": {"density": {"bar": "met", "least_change_taken_as_resolved": "8%"}, "number density": {"bar": "met", "least_change_taken_as_resolved": "8%"}}}, "density_g_per_cm3": {"mean": 2.623, "standard_error": 0.012}, "atoms_per_nm3": {"mean": 78.722, "standard_error": 0.372}, "mean_coordination": {"mean": 4.005, "standard_error": 0.003}, "formation_energy_ev_per_atom": {"mean": -2.174, "standard_error": 0.011}, "r2scan_gap_ev": {"mean": 3.592, "standard_error": 0.171}, "hse06_gap_ev": {"mean": 4.566, "standard_error": 0.17}, "each_glass_density_g_per_cm3": [2.605, 2.697, 2.705, 2.594, 2.578, 2.604, 2.633, 2.691, 2.706, 2.607, 2.617, 2.576, 2.594, 2.587, 2.625, 2.554], "neighbours": {"Al": {"O": {"number": 2.554, "distance_angstrom": 1.819}, "N": {"number": 1.542, "distance_angstrom": 1.892}}, "Si": {"O": {"number": 2.226, "distance_angstrom": 1.639}, "N": {"number": 1.769, "distance_angstrom": 1.737}}}, "small_cells": {"asked": 6, "relaxed": 6, "with_hse06": 6, "whose_relaxation_ended_early": 0, "with_crystalline_order": 0}, "run_times": ["a learned potential's quench at 7 K/ps in LAMMPS, 4 melts to a run, 4 runs (399 atoms): 4,782 to 5,198 s each on 4 vCPUs (AMD EPYC).", "a learned potential's quench of 6 small cells in LAMMPS (80 atoms): 205 s on 4 vCPUs (AMD EPYC).", "r²SCAN relaxation, 6 runs (77 to 80 atoms): 11 to 76 s each on 16 vCPUs (AMD EPYC, Intel Xeon).", "r²SCAN single point, 6 runs (77 to 80 atoms): 7 to 11 s each on 16 vCPUs (Intel Xeon).", "HSE06 single point, 6 runs (77 to 80 atoms): 17 to 34 s each on 16 vCPUs (Intel Xeon)."]}